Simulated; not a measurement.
{"formula": "PdAg3Zn4", "space_group": "Pmna", "property": "relaxed structure and formation energy", "method": {"name": "r²SCAN", "program": "dft", "known_error": "On alloys and other crystals with few anions or none in our tests, it missed measured formation enthalpies by 0.05 eV per atom and volumes by 1.5% on average. Its competing phases and elements may have used any of our builds. Put on one zero, their energies agreed within 0.13 meV per atom in nine of ten, but about one magnetic run in fifty ended in another state."}, "notes": ["A learned potential took the relaxation's first steps, and DFT finished it. No distortion of lower symmetry was looked for, except any that an order of spins or orbitals brings, so the crystal may be unstable against one.", "The hull is built from a list of measured and predicted phases of these elements, in the same method. Most of those were relaxed by a learned potential and then loosely by DFT, which in a few left the potential's cell as it was.", "In our tests the cohesive energies of 22 transition metals missed by 0.4 eV per atom on average, and a compound carries its elements' errors in proportion.", "The states at the Fermi level are averaged over about 0.1 eV.", "A label such as Ag1 counts that element's sites, in the structure's order.", "The formation energy is relative to fcc Pd (ferromagnetic in r²SCAN, unlike the real metal; the moments lower that metal by about 10 meV per Pd atom), fcc Ag and hcp Zn.", "Our list of phases has no other structure of this formula, so none was compared."], "structure": {"cell": {"a": 7.997, "b": 5.629, "c": 5.443}, "sites": [["Pd", "2a", 0, 0, 0], ["Ag", "2d", 0, 0.5, 0], ["Ag", "4g", 0.25, 0.2582, 0.25], ["Zn", "2b", 0.5, 0, 0], ["Zn", "2c", 0.5, 0.5, 0], ["Zn", "4g", 0.25, 0.7687, 0.25]], "relaxed_in": "r²SCAN", "before_relaxation": {"source": "a calculated one from the Alexandria database", "space_group": "Pmna", "cell": {"a": 8.251, "b": 5.645, "c": 5.475}, "sites": [["Pd", "2a", 0, 0, 0], ["Ag", "2d", 0, 0.5, 0], ["Ag", "4g", 0.25, 0.2601, 0.25], ["Zn", "2b", 0.5, 0, 0], ["Zn", "2c", 0.5, 0.5, 0], ["Zn", "4g", 0.25, 0.7707, 0.25]]}}, "values": {"formation_energy_eV_per_atom": -0.123, "energy_above_hull_meV_per_atom": 79, "cohesive_energy_eV_per_atom": 2.45, "band_gap_eV": 0.0, "states_at_fermi_level_per_eV_per_atom": 0.26, "unenhanced_sommerfeld_coefficient_mJ_per_K2_per_mol_of_atoms": 0.61, "density_g_per_cm3": 9.37, "volume_Å3_per_atom": 15.31, "magnetic_order": "none", "dimensions_of_bonding": 3, "is_polar": false, "nearest_neighbours_Å": {"Ag–Zn": 2.72, "Pd–Zn": 2.72}, "neighbours": {"Pd": "6 Zn (2 at 2.72 and 4 at 2.75 Å) and 6 Ag (2 at 2.81 and 4 at 2.82 Å) [cuboctahedron]", "Ag1": "6 Zn (2 at 2.72 and 4 at 2.85 Å), 4 Ag at 2.78 Å and 2 Pd at 2.81 Å [cuboctahedron]", "Ag2": "8 Zn at 2.73 to 2.87 Å, 2 Ag at 2.78 Å and 2 Pd at 2.82 Å [cuboctahedron]", "Zn1": "2 Pd at 2.72 Å, 6 Zn (4 at 2.75 and 2 at 2.81 Å) and 4 Ag at 2.82 Å [cuboctahedron]", "Zn2": "6 Ag (2 at 2.72 and 4 at 2.78 Å) and 6 Zn (2 at 2.81 and 4 at 2.85 Å) [cuboctahedron]", "Zn3": "6 Ag at 2.73 to 2.87 Å, 2 Pd at 2.75 Å and 4 Zn (2 at 2.75 and 2 at 2.85 Å) [cuboctahedron]"}, "lowest_mixture_of_other_formulas": [{"formula": "PdZn3", "space_group": "I4/mmm", "share_of_atoms": 0.5, "formation_energy_eV_per_atom": -0.376, "structure_is_from": "the Materials Project"}, {"formula": "Ag2Zn", "space_group": "P-62m", "share_of_atoms": 0.375, "formation_energy_eV_per_atom": -0.038, "structure_is_from": "Alexandria"}, {"formula": "Ag", "share_of_atoms": 0.125}], "energy_above_that_mixture_meV_per_atom": 79}, "notes_on_the_results": {"notes": ["No lower state came from starting with parallel spins.", "Its electrons could fill whole bands, but these overlap the next by at least 1.83 eV."]}, "run_times": {"relaxation_and_ground_state": ["The learned potential PET-MAD, first guess at the structure, which DFT may not use (16 atoms): 11 s on 4 vCPUs (AMD EPYC).", "r²SCAN single point, 2 runs (16 atoms): 11 s (150 k-points, light settings) and 17 s (36 k-points, spin-polarised) on 4 vCPUs (AMD EPYC).", "r²SCAN single point, 3 runs (16 atoms): from 7 s (150 k-points, spin-polarised, light settings) to 22 s (392 k-points) on 16 vCPUs, summing to 39 s.", "r²SCAN relaxation, 2 runs (16 atoms): 23 s (150 k-points, 6 steps) and 39 s (392 k-points, 5 steps) on 16 vCPUs (Intel Xeon).", "r²SCAN single point with band energies (16 atoms, 200 k-points, bands at 176 k-points): 20 s on 16 vCPUs (Intel Xeon).", "Together these used 35 vCPU-minutes."]}}